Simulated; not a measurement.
{"formula": "Sr4Al6WO16", "space_group": "I-43m", "property": "band gap", "method": {"name": "HSE06, without phonons or spin–orbit coupling, but for the values that name the coupling", "program": "dft", "known_error": "In our tests on 35 oxides of early transition metals to which it gave over 4 eV, HSE06's gap was always wider than the measured one, mostly an edge of absorption, by 1.0 eV on average."}, "notes": ["The change that spin–orbit coupling makes to the gap is from HSE06 made self-consistent with it."], "values": {"band_gap_eV": 5.22, "gap_type": "direct", "valence_top_at": "Γ", "conduction_bottom_at": "Γ", "least_direct_gap_eV": 5.22, "band_gap_with_spin_orbit_eV": 5.22, "least_direct_gap_with_spin_orbit_eV": 5.22}, "structure": {"cell": {"a": 9.532}, "sites": [["Sr", "8c", 0.2467, 0.2467, 0.2467], ["Al", "12d", 0.25, 0.5, 0], ["W", "2a", 0, 0, 0], ["O", "8c", 0.3927, 0.3927, 0.3927], ["O", "24g", 0.1582, 0.1582, 0.4953]], "relaxed_in": "r²SCAN", "starting_structure": "a calculated one from the Materials Project"}, "ground_state": {"method": "r²SCAN", "program": "dft", "energy_above_hull_meV_per_atom": 21, "band_gap_eV": 4.17, "band_gap_with_spin_orbit_eV": 4.17, "magnetic_order": "none"}, "run_times": {"this_property": ["HSE06 single point, 2 runs (27 atoms): 23 s (3×3×3 k-mesh) and 51 s (2×2×2 k-mesh) on 16 vCPUs.", "HSE06+SOC single point (27 atoms, 2×2×2 k-mesh): 3.3 min on 16 vCPUs (AMD EPYC).", "Together these used 73 vCPU-minutes."]}}